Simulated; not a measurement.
{"formula": "Y4Sb2TeSe", "space_group": "P2/m", "property": "relaxed structure and formation energy", "method": {"name": "r²SCAN+rVV10", "program": "dft"}, "notes": ["A learned potential took the relaxation's first steps, and DFT finished it. No distortion of lower symmetry was looked for, except any that an order of spins or orbitals brings, so the crystal may be unstable against one.", "The values with spin–orbit coupling rest on a further run, with no atom moved. All the others leave it out.", "The hull is built from a list of measured and predicted phases of these elements, in the same method. Most of those were relaxed by a learned potential and then loosely by DFT, which in a few left the potential's cell as it was.", "In our tests the cohesive energies of 22 transition metals missed by 0.4 eV per atom on average, and a compound carries its elements' errors in proportion.", "The states at the Fermi level are averaged over about 0.1 eV.", "A label such as Y1 counts that element's sites, in the structure's order.", "Our list of phases has no other structure of this formula, so none was compared."], "structure": {"cell": {"a": 7.408, "b": 4.299, "c": 7.448, "beta": 109.47}, "sites": [["Y", "2m", 0.2464, 0, 0.7404], ["Y", "2n", 0.2523, 0.5, 0.2585], ["Sb", "1a", 0, 0, 0], ["Sb", "1f", 0, 0.5, 0.5], ["Te", "1e", 0.5, 0.5, 0], ["Se", "1g", 0.5, 0, 0.5]], "relaxed_in": "r²SCAN+rVV10", "before_relaxation": {"source": "a calculated one from the Alexandria database", "space_group": "P2/m", "cell": {"a": 7.442, "b": 4.323, "c": 7.502, "beta": 109.61}, "sites": [["Y", "2m", 0.2473, 0, 0.7398], ["Y", "2n", 0.2538, 0.5, 0.2601], ["Sb", "1a", 0, 0, 0], ["Sb", "1f", 0, 0.5, 0.5], ["Te", "1e", 0.5, 0.5, 0], ["Se", "1g", 0.5, 0, 0.5]]}}, "values": {"formation_energy_eV_per_atom": -1.615, "energy_above_hull_meV_per_atom": 26, "cohesive_energy_eV_per_atom": 5.14, "band_gap_eV": 0.0, "states_at_fermi_level_per_eV_per_atom": 0.38, "unenhanced_sommerfeld_coefficient_mJ_per_K2_per_mol_of_atoms": 0.89, "density_g_per_cm3": 5.98, "volume_Å3_per_atom": 27.96, "magnetic_order": "none", "formation_energy_with_spin_orbit_eV_per_atom": -1.613, "band_gap_with_spin_orbit_eV": 0.0, "states_at_fermi_level_with_spin_orbit_per_eV_per_atom": 0.38, "dimensions_of_bonding": 3, "is_polar": false, "nearest_neighbours_Å": {"Y–Sb": 2.99, "Y–Se": 3.0, "Y–Te": 3.07}, "neighbours": {"Y1": "1 Se at 3.00 Å, 3 Sb (2 at 3.00 and 1 at 3.07 Å) and 2 Te at 3.08 Å", "Y2": "3 Sb (1 at 2.99 and 2 at 3.07 Å), 2 Se at 3.00 Å and 1 Te at 3.07 Å", "Sb1": "6 Y at 3.07 Å [octahedron]", "Sb2": "6 Y (2 at 2.99 and 4 at 3.00 Å) [octahedron]", "Te": "6 Y (2 at 3.07 and 4 at 3.08 Å) [TeY₆ octahedron]", "Se": "6 Y at 3.00 Å [SeY₆ octahedron]"}, "lowest_mixture_of_other_formulas": [{"formula": "Y6Sb5Te", "space_group": "C2/m", "share_of_atoms": 0.6, "formation_energy_eV_per_atom": -1.47, "structure_is_from": "Alexandria"}, {"formula": "Y2TeSe", "space_group": "P6_3/mmc", "share_of_atoms": 0.3, "formation_energy_eV_per_atom": -1.85, "structure_is_by_analogy": true}, {"formula": "YSe", "space_group": "Fm-3m", "share_of_atoms": 0.1, "formation_energy_eV_per_atom": -2.041, "structure_is_from": "the Materials Project"}], "energy_above_that_mixture_meV_per_atom": 26}, "notes_on_the_results": {"notes": ["Through its 2 Te and 1 Se, Y1 shares edges with 3 Y, and corners with 9 Y (Y–Se/Te–Y 89 to 180°). Through its 1 Te and 2 Se, Y2 shares edges with 3 Y, and corners with 9 Y (Y–Se/Te–Y 89 to 180°). That count leaves out Sb.", "The formation energy is relative to hcp Y (ferromagnetic in r²SCAN+rVV10, unlike the real metal; the moments lower that metal by about 40 meV per Y atom), rhombohedral Sb, trigonal Te and trigonal Se.", "No lower state came from starting with parallel spins."], "on_the_method": {"known_error": "On compounds with a large volume per atom in our tests, it missed measured formation enthalpies by 0.06 eV per atom and volumes by 1.7% on average. Its competing phases and elements may have used any of our builds. Put on one zero, their energies agreed within 0.13 meV per atom in nine of ten, but about one magnetic run in fifty ended in another state."}}, "run_times": {"relaxation_and_ground_state": ["The learned potential PET-MAD, first guess at the structure, which DFT may not use (8 atoms): 14 s on 4 vCPUs (AMD EPYC).", "r²SCAN+rVV10 single point, 2 runs (8 atoms): 12 s (128 k-points, light settings) and 15 s (48 k-points, spin-polarised) on 4 vCPUs (AMD EPYC).", "r²SCAN+rVV10 single point, 3 runs (8 atoms): from 7 s (128 k-points, spin-polarised, light settings) to 11 s (384 k-points) on 16 vCPUs (AMD EPYC), summing to 26 s.", "r²SCAN+rVV10 relaxation (8 atoms, 168 k-points, 5 steps): 11 s on 16 vCPUs (AMD EPYC).", "r²SCAN+rVV10 single point with band energies (8 atoms, 224 k-points, bands at 311 k-points): 15 s on 16 vCPUs (AMD EPYC).", "r²SCAN+rVV10 single point with density of states (8 atoms, 80 k-points, 640-point k-mesh for the density of states): 11 s on 16 vCPUs (AMD EPYC).", "r²SCAN+rVV10+SOC single point with density of states (8 atoms, 80 k-points, 640-point k-mesh for the density of states): 36 s on 16 vCPUs (AMD EPYC).", "Together these used 29 vCPU-minutes."]}}